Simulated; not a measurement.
{"formula": "Ag4InF7", "space_group": "P-1", "property": "band gap", "method": {"name": "HSE06, without phonons or spin–orbit coupling, but for the values that name the coupling", "program": "dft", "known_error": "In our tests on 80 compounds of Cu or Ag, HSE06 missed the measured gap by 0.35 eV on average, and was usually too narrow."}, "notes": ["Coordinates of k are in the reciprocal axes of the conventional cell."], "caution": "The crystal's structure or ground state is in some doubt; see the notes after the results.", "values": {"band_gap_eV": 1.88, "gap_type": "direct", "valence_top_at": "Γ", "conduction_bottom_at": "Γ", "least_direct_gap_eV": 1.88, "band_gap_with_spin_orbit_eV": 1.85}, "structure": {"cell": {"a": 4.141, "b": 5.452, "c": 8.52, "alpha": 90.06, "beta": 97.98, "gamma": 114.43}, "sites": [["Ag", "2i", 0.3044, 0.6512, 0.7035], ["Ag", "2i", 0.52, 0.1956, 0.6236], ["In", "1a", 0, 0, 0], ["F", "1d", 0.5, 0, 0], ["F", "2i", -0.0067, 0.8282, 0.2185], ["F", "2i", 0.2355, 0.3676, 0.1292], ["F", "2i", -0.125, 0.702, 0.5402]], "relaxed_in": "r²SCAN", "starting_structure": "a calculated one from the Alexandria database"}, "ground_state": {"method": "r²SCAN", "program": "dft", "energy_above_hull_meV_per_atom": 48, "band_gap_eV": 0.7, "magnetic_order": "none"}, "notes_on_the_results": {"notes": ["The valence bands are as high at a point near k = (−0.05, 0.15, 0.23), to within 0.01 eV.", "The gap with spin–orbit coupling is HSE06's, less the 0.03 eV that the coupling takes from the gap in r²SCAN on this structure.", "The remaining notes are on the crystal's structure and ground state.", "The crystal's relaxation moved far from the starting structure."]}, "run_times": {"this_property": ["HSE06 single point with band energies (12 atoms, 105 k-points, bands at 7 k-points): 60 s on 16 vCPUs (AMD EPYC).", "r²SCAN+SOC single point with band energies (12 atoms, 100 k-points, with a search for the band edges over many further k-points): 18 s on 16 vCPUs (AMD EPYC).", "Together these used 21 vCPU-minutes.", "Of these, the runs added for a study of the band edges with spin–orbit coupling (methods run: r²SCAN+SOC) used 4.8 vCPU-minutes.", "A calculation may also rest on runs that weren't added for it."]}}